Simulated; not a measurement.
{"property": "how strain changes a hop's barrier", "host": "zircon-type HfSiO4", "formula": "HfSiO4", "defect": "S on a site of O paired with a vacancy of O", "symbol": "S_O–v_O", "method": "Plane-wave PAW DFT, in a supercell of 180 sites with one k-point away from Γ, Gaussian smearing of 0.01 eV and no symmetry, at 0 K and without vibrations, dispersion or spin–orbit coupling. The starts are the lowest form and the highest saddle of the lowest path for long-range travel that a search with elastic bands had found in r²SCAN, without strain and with an older build. That path keeps the vacancy within 4.2 Å of the guest. r²SCAN relaxed the atoms to 0.005 eV/Å without strain, and to 0.01 at each strain of the series. The saddle, to twice those forces, came from a minimum-mode search that tested its curvature and order once but not its ends, and was mostly followed by relaxations across that mode and our own Newton steps along it. HSE06 and PBEsol each moved the atoms again, without strain. Each method has its own lattice and elastic constants, and its cutoff's middle is 570 eV in r²SCAN, 510 eV in HSE06 and 510 eV in PBEsol. Each relaxed cell was searched for lower electronic states. A strained one starts from the unstrained structure and magnetic order, so another form may come lower under strain. Dipoles come from the stress less the perfect supercell's, averaged over the defect's own symmetry. Charged formation energies have Kumagai and Oba's correction, with r²SCAN's static permittivity and its slope in the strain. Their dipoles take the band edge's own slope, in place of the program's estimated offset. A barrier is a plain difference of energies.", "known_error": "This kind missed its check against measurements. The main methods missed five measured migration volumes, all small, by 93% of their mean size on average. Only one was in a host with a gap, germanium, where r²SCAN has the right sign but over twice the size. No saddle's anisotropy was checked. A migration volume can depend on the supercell's size, mostly in oxides and Ge. In r²SCAN a larger supercell changed 13 of 77 migration volumes by over 10% and 0.5 Å³, with a median of 19% among those. Ten of them were among the 32 in oxides, and two among the five in Ge.", "definitions": "Strain and stress are positive in tension. The conventional cell's a lies along x and its b in the plane of x and y, and tensors are listed as xx, yy, zz, yz, xz and xy. The elastic dipole is minus the formation energy's slope in the strain, with the atoms' chemical potentials fixed. The relaxation volume is that energy's slope in the pressure, where 1 Å³ is 6.24 meV/GPa. It's the crystal's change of volume at a fixed number of sites. An atom's listed neighbours are only its nearest, and may leave out bonds that are over about a tenth longer. So these volumes and the series leave out the new site that a vacancy's atom may take elsewhere, which its formation volume and enthalpy would include. A charged defect's values depend on where its electrons go, and have the Fermi level tied to the valence band's top unless they name the conduction band. Where a strain splits either edge, dipoles and slopes take its mean. The barrier is the saddle's energy over the lowest form's, which needn't lie beside it, and leaves out the defect's formation. The migration dipole is the saddle's less the mean over the lowest form's orientations, and a positive migration volume means that pressure raises the barrier. Under biaxial strain the crystal is a film on the named plane with a free face, and under uniaxial stress a bar along the named direction with free sides, both by linear elasticity. Slopes are for the printed orientation under each equivalent plane or direction. The series takes at each sign the one that lowers the energy most, as if the defect could turn, and does so for the form and the saddle separately, so it gives the easiest copy of this hop, which needn't be enough for long-range travel. The barrier's slopes hold only while a strain splits the lowest form's orientations by less than kT.", "notes": ["This charge needn't be the stable one at a given Fermi level."], "host_crystal": {"space_group": "I4_1/amd", "a_b_c_Å": {"r²SCAN": [6.581, 6.581, 5.971], "HSE06": [6.591, 6.591, 5.958], "PBEsol": [6.582, 6.582, 5.965]}, "volume_per_atom_Å3": {"r²SCAN": 10.78, "HSE06": 10.78, "PBEsol": 10.77}, "bulk_modulus_GPa": {"r²SCAN": 235, "HSE06": 231, "PBEsol": 226}, "elastic_constants_in_r²SCAN_GPa": {"C11": 448, "C12": 69, "C13": 156, "C33": 501, "C44": 117, "C66": 53}, "band_gap_eV": {"r²SCAN": 5.99, "HSE06": 7.24, "PBEsol": 5.37}, "gap_under_pressure_meV_per_GPa": {"r²SCAN": 24.8, "HSE06": 24.6, "PBEsol": 22.8}}, "lowest_form": {"charge": 2, "net_spin_μB": 0, "structure_in_r²SCAN": {"point_group_within_0.1_Å": "1", "in_words": "One S has 1 Si at 2.01 Å, 1 Hf at 2.55 Å and 1 Hf at 2.75 Å, and lies 0.81 Å from a site of O, which in the perfect crystal has 3 neighbours at a mean 2.00 Å. A site of O, which in the perfect crystal has 3 neighbours at a mean 2.00 Å, is empty, with 2 Hf at 2.29 to 2.39 Å and 1 Si at 2.52 Å from its middle. The host's other largest moves are Si by 0.92 Å and O by 0.80 Å.", "nearest_atoms_Å": ["S 0.27 -0.58 -0.84", "Si 1.74 0.78 -0.65", "Hf -2.53 0.56 1.22", "Hf 1.06 0.58 2.83", "Hf 0.95 -2.88 -1.71", "Hf 0.75 0.62 -3.27", "O 2.72 0.52 -2.06"]}, "Bader_charges_and_volumes_in_r²SCAN": "S -1.34 e and 23.1 Å³; the perfect host's Hf +2.81 e and 9.4 Å³; the perfect host's O -1.53 e and 13.1 Å³; the perfect host's Si +3.32 e and 2.8 Å³", "elastic_dipole_eV": {"r²SCAN": [19.0, 12.3, 7.0, -2.7, 6.1, 1.8], "HSE06": [19.4, 11.9, 7.8, -2.6, 5.9, 1.7], "PBEsol": [16.8, 10.6, 6.5, -2.6, 5.5, 1.7]}, "relaxation_volume_Å3": {"r²SCAN": 9.3, "HSE06": 9.7, "PBEsol": 8.5}, "relaxation_volume_with_the_Fermi_level_at_the_conduction_band_Å3": {"r²SCAN": 17.3, "HSE06": 17.6, "PBEsol": 15.9}}, "saddle": {"charge": 2, "net_spin_μB": 0, "structure_in_r²SCAN": {"point_group_within_0.1_Å": "1", "in_words": "One S has 1 Si at 2.00 Å and 2 Hf at 2.38 to 2.52 Å, and lies 0.25 Å from a site of O, which in the perfect crystal has 3 neighbours at a mean 2.00 Å. One O lies between the sites, with 1 Si at 1.65 Å and 1 Hf at 2.09 Å. A site of O, which in the perfect crystal has 3 neighbours at a mean 2.00 Å, is empty, with 1 Si at 1.93 Å and 2 Hf at 2.27 to 2.39 Å from its middle. A site of O, which in the perfect crystal has 3 neighbours at a mean 2.00 Å, is empty, with 1 Si at 1.44 Å, 1 Hf at 2.27 Å and 1 Hf at 2.44 Å from its middle. The host's other largest moves are O by 0.65 Å, Si by 0.55 Å and Si by 0.35 Å.", "nearest_atoms_Å": ["S 1.77 -1.39 -0.93", "O -0.40 0.45 0.24", "Si 1.22 0.29 0.02", "Si -1.61 -0.45 -1.58", "O 2.26 0.22 1.25", "Hf -1.85 -0.23 1.59", "Hf -1.71 3.31 0.03", "Hf 1.55 -3.68 -1.53", "Hf 1.63 -0.09 3.16", "Hf 1.65 -0.08 -3.07"]}, "Bader_charges_and_volumes_in_r²SCAN": "S -1.30 e and 21.1 Å³; O -1.55 e and 14.7 Å³", "elastic_dipole_eV": {"r²SCAN": [5.2, 34.4, 19.5, 2.9, -3.4, 1.0], "HSE06": [6.6, 34.8, 20.8, 2.9, -3.0, 0.9], "PBEsol": [4.3, 30.8, 17.9, 2.2, -3.5, 0.9]}, "relaxation_volume_Å3": {"r²SCAN": 13.5, "HSE06": 14.4, "PBEsol": 12.5}, "relaxation_volume_with_the_Fermi_level_at_the_conduction_band_Å3": {"r²SCAN": 21.4, "HSE06": 22.3, "PBEsol": 19.8}}, "hop": {"largest_moves_between_its_ends": "O by (2.4, -0.1, -0.1) Å, O by (1.4, -0.7, 1.6) Å and Si by (1.0, -0.2, 0.4) Å", "barrier_eV": {"r²SCAN": 2.45, "HSE06": 2.51, "PBEsol": 2.33}, "migration_dipole_eV": {"r²SCAN": [-10.5, 18.7, 12.4, 2.9, -3.4, 1.0], "HSE06": [-9.1, 19.1, 13.0, 2.9, -3.0, 0.9], "PBEsol": [-9.4, 17.1, 11.4, 2.2, -3.5, 0.9]}, "migration_volume_Å3": {"r²SCAN": 4.1, "HSE06": 4.7, "PBEsol": 3.9}, "slopes_of_the_barrier": {"meV_per_%_of_biaxial_strain": {"(0 0 1)": {"r²SCAN": -5, "HSE06": -20, "PBEsol": -6}}, "meV_per_%_of_strain_under_uniaxial_stress": {"[1 0 0]": {"r²SCAN": 151, "HSE06": 138, "PBEsol": 137}, "[0 1 0]": {"r²SCAN": -156, "HSE06": -158, "PBEsol": -143}}}, "classical_rates_with_an_assumed_prefactor_of_1e13_per_s": {"at_400_°C": {"log10_of_hops_per_s": {"r²SCAN": -5.3, "HSE06": -5.8, "PBEsol": -4.5}, "factor_at_1_GPa_of_pressure": {"r²SCAN": 0.64, "HSE06": 0.61, "PBEsol": 0.66}, "range_of_the_methods_in_decades": 1.3}}}, "agreement_of_the_methods": "Each of the defect's volumes and slopes has 3 methods. Of the 8 that aren't close to zero, they agree on every sign, and their range is a median 11% of the largest size.", "series_in_r²SCAN": {"hydrostatic_pressure": {"volume_change_%": [-1.5, 0.0, 1.5], "pressure_GPa": [3.67, 0.0, -3.39], "lowest_form": {"mean_distance_from_S_to_its_1_nearest_Si_Å": [2.006, 2.012, 2.017], "mean_distance_from_an_empty_site_of_O_to_its_neighbours_Å": [2.375, 2.399, 2.422]}, "saddle": {"mean_distance_from_S_to_its_1_nearest_Si_Å": [1.992, 2.003, 2.013], "mean_distance_from_an_empty_site_of_O_to_its_neighbours_less_any_that_has_left_its_site_Å": [2.104, 2.122, 2.14]}, "barrier_eV": [2.532, 2.448, 2.351]}, "biaxial_strain_on_(0 0 1)": {"strain_%": [-2.0, -1.0, 0.0, 1.0, 2.0], "stress_GPa": [-9.27, -4.41, 0.0, 3.98, 7.53], "volume_change_per_unit_strain": 1.38, "lowest_form": {"mean_distance_from_S_to_its_1_nearest_Si_Å": [1.999, 2.005, 2.012, 2.018, 2.025], "mean_distance_from_an_empty_site_of_O_to_its_neighbours_Å": [2.36, 2.38, 2.399, 2.415, 2.431]}, "saddle": {"mean_distance_from_S_to_its_1_nearest_Si_Å": [1.987, 1.994, 2.003, 2.011, 2.018], "mean_distance_from_an_empty_site_of_O_to_its_neighbours_less_any_that_has_left_its_site_Å": [2.091, 2.107, 2.122, 2.138, 2.154]}, "barrier_eV": [2.411, 2.441, 2.448, 2.431, 2.393]}, "uniaxial_stress_along_[1 0 0]_unless_another_is_named": {"strain_%": [-1.0, 0.0, 1.0], "stress_GPa": [-4.13, 0.0, 3.83], "volume_change_per_unit_strain": 0.65, "lowest_form": {"direction": ["[0 1 0]", null, "[1 0 0]"], "mean_distance_from_S_to_its_1_nearest_Si_Å": [2.01, 2.012, 2.017], "mean_distance_from_an_empty_site_of_O_to_its_neighbours_Å": [2.408, 2.399, 2.424]}, "saddle": {"direction": ["[1 0 0]", null, "[0 1 0]"], "mean_distance_from_S_to_its_1_nearest_Si_Å": [1.997, 2.003, 2.005], "mean_distance_from_an_empty_site_of_O_to_its_neighbours_less_any_that_has_left_its_site_Å": [2.117, 2.122, 2.132]}, "barrier_eV": [2.32, 2.448, 2.329]}}, "run_times": ["r²SCAN relaxation and search for lower states of the perfect supercell, in the DFT code (180 atoms): 201 s on 16 vCPUs (AMD EPYC).", "r²SCAN relaxation and search for lower states, in the DFT code (179 atoms): 257 s on 16 vCPUs (AMD EPYC 9755).", "r²SCAN relaxations and searches for lower states under strain of the perfect supercell, in the DFT code, 4 runs (180 atoms): 239 to 641 s each on 16 vCPUs (AMD EPYC).", "r²SCAN relaxations and searches for lower states under strain, in the DFT code (179 atoms): 2,100 s on 16 vCPUs (Intel Xeon 6975P-C).", "r²SCAN saddle search and search for lower states, in the DFT code (179 atoms): 957 s on 16 vCPUs (AMD EPYC 9755).", "r²SCAN saddle searches and searches for lower states under strain, in the DFT code (179 atoms): 2,414 s on 16 vCPUs (AMD EPYC 9755).", "HSE06 relaxation and search for lower states of the perfect supercell, in the DFT code (180 atoms): 38 s on one H200.", "HSE06 relaxation and search for lower states, in the DFT code (179 atoms): 42 s on one H100.", "HSE06 saddle search and search for lower states, in the DFT code (179 atoms): 48 s on one H100.", "PBEsol relaxation and search for lower states of the perfect supercell, in the DFT code (180 atoms): 111 s on 8 vCPUs (AMD EPYC).", "PBEsol relaxation and search for lower states, in the DFT code (179 atoms): 229 s on 8 vCPUs (AMD EPYC 9755).", "PBEsol saddle search and search for lower states, in the DFT code (179 atoms): 278 s on 8 vCPUs (AMD EPYC 9755)."]}